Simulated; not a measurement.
{"formula": "Ti5Ga6", "space_group": "Immm", "property": "plasma frequency and Fermi velocity", "method": {"name": "r²SCAN", "program": "The DFT code and BoltzTraP2 26.3.1", "known_error": "In our tests on 28 metals, its plasma frequencies missed the measured ones by 13% in the median and were mostly too high, most of all in the magnets Fe and FeSn, at 1.7 and 2.6 times the measured."}, "notes": ["BoltzTraP2 interpolated the bands from 736 irreducible k-points. The sums over the Fermi surface are at 300 K, without spin–orbit coupling. The plasma frequency is Drude's, unscreened. All electrons are taken to have one mean free path λ, which isn't calculated. Correlations that make electrons heavier are left out.", "These are the figures of the magnetic order that is given, and can change much with that order."], "caution": "The crystal's structure or ground state is in some doubt; see the notes after the results.", "values": {"plasma_frequency_eV": 2.01, "rms_fermi_velocity_1e5_m_per_s": 2.18, "resistivity_times_mean_free_path_1e-16_ohm_m2": 28.8, "lowest_plasma_frequency_eV": 1.62, "highest_plasma_frequency_eV": 2.55, "resistivity_times_mean_free_path_along_best_axis_1e-16_ohm_m2": 17.5, "resistivity_times_mean_free_path_along_worst_axis_1e-16_ohm_m2": 42.9}, "structure": {"cell": {"a": 4.34, "b": 6.475, "c": 12.53}, "sites": [["Ti", "2a", 0, 0, 0], ["Ti", "4i", 0, 0, 0.2947], ["Ti", "4j", 0.5, 0, 0.1483], ["Ga", "4h", 0, 0.1953, 0.5], ["Ga", "8l", 0, 0.2907, 0.1461]], "relaxed_in": "r²SCAN", "starting_structure": "a calculated one from the Alexandria database"}, "ground_state": {"method": "r²SCAN", "program": "dft", "energy_above_hull_meV_per_atom": 96, "magnetic_order": "antiferromagnetic"}, "notes_on_the_results": {"notes": ["The plasma frequency is 2.55 eV along a, 1.75 along c and 1.62 along b, with a root mean square of 2.01. On their own k-mesh, these sums have 0.52 states per eV and atom at the Fermi level.", "The resistivity times λ is 17.5 × 10⁻¹⁶ Ω m² along a, 42.1 along c and 42.9 along b, with a harmonic mean of 28.8.", "The remaining notes are on the crystal's structure and ground state.", "DFT often gives a metal weak moments that the real one lacks, so this one's may not be real."]}, "run_times": {"this_property": ["r²SCAN single point with band energies, 8 runs (22 atoms, 240 k-points, spin-polarised): from 29 s (bands at 50 k-points) to 3.7 min (bands at 320 k-points) on 16 vCPUs, summing to 15 min.", "BoltzTraP2, band interpolation and Boltzmann transport, 4 runs (22 atoms): from 5 s (22 bands, 50 irreducible k-points) to 9 s (24 bands, 736 irreducible k-points) on 4 vCPUs (AMD EPYC), summing to 25 s.", "Together these used 4.0 vCPU-hours."]}}